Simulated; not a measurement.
{"reaction": "GaCl2(NiPr2) → GaCl2 + NiPr2", "what": "Loss of NiPr2 from dichloro(diisopropylamido)gallium as a radical, in the gas", "ligands": {"NiPr2": "diisopropylamido"}, "about": "Each species is calculated as one uncharged molecule in vacuum, in its lowest form found, whatever its form in a real solid, liquid or vapour. Molecules are chosen to fill series, and some have never been made.", "series": ["Loss of NiPr2 from MCl2(NiPr2) as a radical, in the gas", "Loss of X from GaCl2X as a radical, in the gas", "Loss of NiPr2 from Ga(NiPr2)Z2 as a radical, in the gas"], "method": {"program": "The DFT code, in Gaussian basis sets, with all electrons and scalar relativity (X2C).", "structures": "Shapes, conformers and spins were searched with the learned potential OrbMol-v2. The lowest few of each spin were then relaxed in PBE0-D3(BJ), which also gave the harmonic vibrations. That used x2c-TZVPPall on C and H, and the energies' basis on other atoms.", "energies": "Single points on those structures, each with a search for lower electronic states, in x2c-TZVPPall (quadruple zeta from K on) with added diffuse functions, and with no counterpoise correction. Open shells are unrestricted, and so is a singlet where that lowers it. Each species has the spin that is lowest in ωB97M-V, which is the main method. ωB97M(2) is a double hybrid.", "CCSD(T)": "On restricted Hartree–Fock orbitals, in x2c-TZVPPall, plus MP2's change on going to x2c-QZVPPall with added diffuse functions. Hf to Hg instead have cc-pwCVTZ-PP and cc-pwCVQZ-PP, with core potentials. The valence is correlated, with any shells just under it, and the rest is frozen. It isn't extrapolated to a complete basis.", "thermal_terms": "An ideal gas at 1 bar, of rigid rotors with PBE0-D3(BJ)'s unscaled harmonic vibrations. The entropy of modes under about 100 cm⁻¹ is damped by Grimme's formula. Only one conformer counts, so entropies and free energies of floppy molecules are rough. All the methods share these terms, and the spin–orbit shift.", "charges_and_bond_orders": "Intrinsic charges and spin populations come from the DFT code's own form of intrinsic atomic orbitals, and bond orders are Wiberg–Mayer indices in similar orbitals.", "spin_orbit_coupling": "Only degenerate radicals' first-order lowering is counted, from their PBE0 orbitals, or for a free atom from the DFT code's built-in PBE atom."}, "check_against_measurements": "This reaction counts as unchecked, as the check had too few cases like it. On 36 measured main-group bond enthalpies (nearly all to H, halogens or alkyls, and none of them to Ga or In), ωB97M-V is off by a mean of 10 kJ/mol (3.1%), and passes the marks that were set beforehand.", "check_of_the_search": "Of 139 random reactions that were searched again, with 2.5 times the effort and other random starts, 0 of 263 species and 2 of 32 saddles came out over 4 kJ/mol lower. The largest fall in a barrier was 41 kJ/mol (13%). The reaction enthalpies moved by a mean of 0.1 kJ/mol (0.04%). That leaves out 1 whose repeat hadn't ended.", "products_less_reactants": {"enthalpy_at_298_K_kJ_per_mol": {"ωB97M-V": 305.4, "PBE0-D3(BJ)": 292.1, "r²SCAN-D4": 279.4, "ωB97M(2)": 317.8, "CCSD(T)": 321.4}, "agreement": "The 5 values agree on its sign. They span 42 kJ/mol, or 14% of ωB97M-V's.", "its_parts_kJ_per_mol": {"ωB97M-V electronic energy": 316.4, "spin–orbit shift": 0.0, "PBE0-D3(BJ) zero-point energy": -11.7, "heating to 298 K": 0.7}, "PBE0-D3(BJ)_entropy_at_298_K_J_per_mol_K": 199, "ωB97M-V_Gibbs_energy_at_1_bar_kJ_per_mol": {"298 K": 246, "500 K": 204, "700 K": 163}, "D3(BJ)_dispersion's_part_of_PBE0's_value_kJ_per_mol": 20.7}, "the_broken_bond_in_PBE0-D3(BJ)": {"ligand": "NiPr2", "distances_Å": {"Ga–N": 1.79}, "bond_order": 1.02, "relaxed_force_constant_N_per_m": 402, "ligand's_intrinsic_charge_e": -0.21, "ligand's_Bader_charge_e": -0.44, "electronic_energy_to_part_the_unrelaxed_fragments_kJ_per_mol": 323, "their_relaxation_afterwards_kJ_per_mol": {"the rest": -2, "the ligand": -19}}, "ceilings_on_the_rate": {"method": "A rough ceiling, as no path was searched: the equilibrium constant, times the rate at which the two products would rejoin if every collision of hard spheres 5 Å across did so, and at most kT/h. A barrier to rejoining, a change of spin or the need to line up makes the real rate lower, perhaps by powers of ten. It's the forward rate alone, in the high-pressure limit, so a small molecule at a reactor's pressure can be far slower, and a surface far faster. The rates aren't checked against measurements, and an error of 10 kJ/mol changes one 8-fold at 300 °C. The methods share their entropies, whose error can be tenfold too, and isn't in the spread.", "200 °C": {"log10_of_the_rate_per_s": {"ωB97M-V": -13.4, "PBE0-D3(BJ)": -12.0, "r²SCAN-D4": -10.6, "ωB97M(2)": -14.8, "CCSD(T)": -15.2}, "spread_across_methods_in_powers_of_ten": 4.6, "in_ωB97M-V": {"set_by": "the products' parting", "ΔH_kJ_per_mol": 304, "log10_of_the_prefactor_of_exp(−ΔH/RT)_per_s": 20.1}}, "300 °C": {"log10_of_the_rate_per_s": {"ωB97M-V": -7.6, "PBE0-D3(BJ)": -6.4, "r²SCAN-D4": -5.2, "ωB97M(2)": -8.7, "CCSD(T)": -9.0}, "spread_across_methods_in_powers_of_ten": 3.8, "in_ωB97M-V": {"set_by": "the products' parting", "ΔH_kJ_per_mol": 302, "log10_of_the_prefactor_of_exp(−ΔH/RT)_per_s": 20.0}}, "400 °C": {"log10_of_the_rate_per_s": {"ωB97M-V": -3.4, "PBE0-D3(BJ)": -2.4, "r²SCAN-D4": -1.4, "ωB97M(2)": -4.4, "CCSD(T)": -4.7}, "spread_across_methods_in_powers_of_ten": 3.3, "in_ωB97M-V": {"set_by": "the products' parting", "ΔH_kJ_per_mol": 301, "log10_of_the_prefactor_of_exp(−ΔH/RT)_per_s": 19.9}}}, "species": [{"species": "GaCl2(NiPr2)", "name": "dichloro(diisopropylamido)gallium", "formula": "C6H14Cl2GaN", "spin": "singlet", "starts_relaxed": {"by the learned potential": 32, "by DFT, until clearly higher": 1}, "in_PBE0-D3(BJ)": {"bonds_to_the_centre": [{"ligand": "Cl", "count": 2, "distances_Å": {"Ga–Cl": 2.127}, "bond_order": 0.96, "relaxed_force_constant_N_per_m": 243, "ligand's_intrinsic_charge_e": -0.31}, {"ligand": "NiPr2", "count": 1, "distances_Å": {"Ga–N": 1.79}, "bond_order": 1.02, "relaxed_force_constant_N_per_m": 402, "ligand's_intrinsic_charge_e": -0.21}], "angles_degrees": {"Cl–Ga–Cl": [115], "Cl–Ga–N": [119, 125]}, "centre's_charge_e": {"intrinsic": 0.83, "Bader": 1.61}, "dipole_moment_D": 3.28, "highest_filled_level_eV": -6.78, "orbital_gap_eV": 5.74, "zero_point_energy_kJ_per_mol": 519.6, "entropy_at_298_K_J_per_mol_K": 493, "strongest_harmonic_infrared_bands_[cm⁻¹,km/mol]": [[436, 81], [1217, 60], [1225, 79], [3045, 57], [3129, 143]], "atoms_Å": "Ga 0.000 0.000 0.000; Cl -0.193 2.098 0.289; Cl 0.289 -1.140 1.769; C 0.885 0.239 -3.747; C -0.296 0.240 -2.785; C -1.610 -0.031 -3.507; N -0.088 -0.670 -1.658; C 0.037 -2.098 -1.950; C -1.086 -2.907 -1.319; C 1.405 -2.639 -1.557; H 1.809 0.489 -3.224; H 1.017 -0.735 -4.224; H 0.729 0.974 -4.540; H -0.363 1.245 -2.358; H -1.766 0.703 -4.299; H -1.620 -1.020 -3.970; H -2.450 0.029 -2.813; H -0.055 -2.198 -3.035; H -1.012 -3.960 -1.599; H -2.059 -2.532 -1.640; H -1.038 -2.851 -0.229; H 1.551 -2.572 -0.476; H 2.198 -2.073 -2.046; H 1.503 -3.689 -1.839"}}, {"species": "GaCl2", "name": "gallium dichloride", "formula": "Cl2Ga", "spin": "doublet", "⟨S²⟩_in_ωB97M-V": 0.754, "starts_relaxed": {"by the learned potential": 8, "by DFT, until clearly higher": 3}, "in_PBE0-D3(BJ)": {"bonds_to_the_centre": [{"ligand": "Cl", "count": 2, "distances_Å": {"Ga–Cl": 2.154}, "bond_order": 1.04, "relaxed_force_constant_N_per_m": 208, "ligand's_intrinsic_charge_e": -0.29}], "angles_degrees": {"Cl–Ga–Cl": [119]}, "centre's_charge_e": {"intrinsic": 0.58, "Bader": 1.1}, "centre's_intrinsic_spin_population": 0.69, "dipole_moment_D": 1.74, "highest_filled_level_eV": -7.15, "orbital_gap_eV": 2.98, "zero_point_energy_kJ_per_mol": 5.3, "entropy_at_298_K_J_per_mol_K": 302, "strongest_harmonic_infrared_bands_[cm⁻¹,km/mol]": [[113, 4], [363, 22], [412, 102]], "atoms_Å": "Ga 0.000 0.000 0.000; Cl -2.016 -0.518 0.554; Cl 1.107 -1.304 -1.309"}}, {"species": "NiPr2", "name": "diisopropylaminyl radical", "formula": "C6H14N", "smiles": "CC(C)[N]C(C)C", "spin": "doublet", "⟨S²⟩_in_ωB97M-V": 0.754}], "run_times": ["search over shapes, conformers and spins, with the learned potential OrbMol-v2, 3 runs (3 to 24 atoms): 12 to 235 s each on 4 vCPUs (AMD EPYC).", "PBE0-D3(BJ) relaxations and vibrations, in the DFT code (24 atoms): 204 s on 16 vCPUs (AMD EPYC).", "single points in four functionals, with PBE0's charges and bond orders, in the DFT code (24 atoms): 138 s on 16 vCPUs (AMD EPYC).", "PBE0-D3(BJ) relaxations and vibrations, in the DFT code (3 atoms): 71 s on 4 vCPUs (AMD EPYC).", "single points in four functionals, with PBE0's charges and bond orders, in the DFT code (3 atoms): 21 s on 4 vCPUs (AMD EPYC).", "PBE0-D3(BJ) relaxations and vibrations, in the DFT code (21 atoms): 71 s on 8 vCPUs (AMD EPYC).", "single points in four functionals, with PBE0's charges and bond orders, in the DFT code (21 atoms): 65 s on 8 vCPUs (AMD EPYC).", "CCSD(T) in a triple-zeta basis, and MP2 in a quadruple-zeta one, in the DFT code (24 atoms): 28 s on one H200.", "CCSD(T) in a triple-zeta basis, and MP2 in a quadruple-zeta one, in the DFT code (3 atoms): 15 s on 4 vCPUs (AMD EPYC).", "CCSD(T) in a triple-zeta basis, and MP2 in a quadruple-zeta one, in the DFT code, in which at least one calculation stopped for want of memory (21 atoms): 104 s on 16 vCPUs (AMD EPYC).", "CCSD(T) in a triple-zeta basis, and MP2 in a quadruple-zeta one, in the DFT code (21 atoms): 586 s on 32 vCPUs (AMD EPYC).", "PBE0-D3(BJ) single points of the two unrelaxed fragments, in the DFT code (21 atoms): 9 s on 8 vCPUs (AMD EPYC)."]}